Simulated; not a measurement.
{"formula": "Ba2LaMoO6", "space_group": "C2/m", "property": "magnetic ground state among collinear orders", "method": {"name": "r²SCAN+U (U = 2.7 eV on Mo)", "program": "dft", "known_error": "On oxides and halides with a U in our tests, it told rightly whether a magnet has a net moment or is an antiferromagnet in 158 of 184, missed measured ordered moments by 0.3 μB on average, and gave an order to 10 of 11 that really have none. Its competing phases and elements may have used any of our builds. Put on one zero, their energies agreed within 0.13 meV per atom in nine of ten, but about one magnetic run in fifty ended in another state."}, "notes": ["The moments are spins alone, and a site's is that within a sphere whose radius is about 0.4 of its atom's shortest bond. That holds only a third to three quarters of a 4d or 5d ion's spin.", "The gap in r²SCAN+U may be too narrow, but a U on Mo or W can also open a gap in a crystal that is really a metal.", "A U can give moments to a compound with one d electron that really has none, as it does the metal SrVO₃, and VO₂, whose ions really pair.", "With a U, an order of the d orbitals can distort a crystal far more than it really does."], "caution": "Some of these results are doubtful; see the notes after them.", "values": {"magnetic_order": "antiferromagnetic", "kind_of_order_is_decided_in_this_method": true, "net_moment_μB_per_formula_unit": 0.0, "site_moments_μB": {"Mo": [0.52, -0.52]}, "list_of_orders": [{"order": "the ground state's order (spins opposed in half of the Mo–Mo pairs at 6.05 Å, 2/3 at 6.10 Å and all at 6.17 Å)", "energy_meV_per_magnetic_atom": -10.8}, {"order": "spins opposed in half of the Mo–Mo pairs at 6.05 Å, 2/3 at 6.10 Å and none at 6.17 Å", "energy_meV_per_magnetic_atom": -6.8}, {"order": "spins opposed in all of the Mo–Mo pairs at 6.05 Å, none at 6.10 Å and all at 6.17 Å", "energy_meV_per_magnetic_atom": -4.5}, {"order": "spins opposed in none of the Mo–Mo pairs at 6.05 Å, 2/3 at 6.10 Å and all at 6.17 Å", "energy_meV_per_magnetic_atom": -4.4}, {"order": "parallel spins", "energy_meV_per_magnetic_atom": 0}]}, "structure": {"cell": {"a": 10.435, "b": 6.107, "c": 6.168, "beta": 125.54}, "sites": [["Ba", "4i", 0.2471, 0, 0.7376], ["La", "2a", 0, 0, 0], ["Mo", "2d", 0, 0.5, 0.5], ["O", "4i", 0.2807, 0, 0.2126], ["O", "8j", 0.0385, 0.2666, 0.3105]], "relaxed_in": "r²SCAN+U (U = 2.7 eV on Mo)", "starting_structure": "a guess, made by putting other elements into another crystal's structure, and relaxing or resizing it with learned potentials"}, "ground_state": {"method": "r²SCAN+U", "program": "dft", "energy_above_hull_meV_per_atom": 16}, "notes_on_the_results": {"notes": ["By their coarse meshes of k-points, the list's energies can be several meV off.", "The crystal's relaxation began in space group Fm-3m with 10 atoms in the primitive cell, and didn't keep that symmetry.", "Spins are opposed in half of the Mo–Mo pairs at 6.05 Å and in 2/3 at 6.10 Å. The spins form alternating (1 1 −1) layers, 4.3 Å apart. In the usual cubic axes of the undistorted crystal, they are (100) layers. With its spins parallel, the net moment is 1.00 μB per formula unit, which counts the spin outside the spheres too.", "This is the lowest state found from seven collinear starts. The list's distances and energies, per Mo, are from rougher runs with fewer k-points, on the structure relaxed from parallel spins. With the full k-points, and relaxed only where that promised a gain, this state lies 10.8 meV per Mo below parallel spins. Relaxing this order promised next to no gain, so its structure is the one to which the parallel start relaxed. The list leaves out further states, from +0.3 up.", "The electrons with a U may settle in several states, and this is the lowest that a search found in this cell. The orbitals with a U have less symmetry than the starting structure, and the atoms were free to follow. A run that starts from free atoms' orbitals, with high parallel spins, ends instead in a metal. That lies 22 meV per atom above the lowest state that a search of the orbitals finds, with both on a starting guess that a learned potential had relaxed and DFT hadn't."]}}